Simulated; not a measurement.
{"formula": "CsLiYCl5", "space_group": "C2/c", "property": "electric field gradients and quadrupole couplings", "method": {"name": "r²SCAN+rVV10", "program": "dft", "known_error": "In our tests on 74 crystals, 83 quadrupole couplings of various elements lay typically 10% from the measured ones, and within 25% four times in five, though small ones can be far off."}, "notes": ["The gradients are for atoms at rest. Vzz is the tensor's principal value of largest size. A coupling is the size of eQVzz/h, for the isotope's tabulated quadrupole moment Q (Stone, IAEA, INDC(NDS)-0833, 2021). A site's number counts its element's sites in the structure's order.", "The remaining notes are on the crystal's structure and ground state.", "The gap of a halide in r²SCAN+rVV10 is typically 25 to 35% too narrow, by our tests."], "caution": "Some of these results are doubtful; see the notes after them.", "values": {"sites": {"Cs": {"Vzz_1e21_V_per_m2": 7.97, "asymmetry": 0.32, "isotope": "133Cs", "quadrupole_coupling_size_MHz": 0.661, "highest_NQR_line_MHz": 0.14}, "Li": {"Vzz_1e21_V_per_m2": -0.035, "asymmetry": 0.77, "isotope": "7Li", "quadrupole_coupling_size_MHz": 0.034, "highest_NQR_line_MHz": 0.018}, "Y": {"Vzz_1e21_V_per_m2": -2.44, "asymmetry": 0.82}, "Cl1": {"Vzz_1e21_V_per_m2": 5.68, "asymmetry": 0.33, "Vzz_axis": "along c", "isotope": "35Cl", "quadrupole_coupling_size_MHz": 11.2, "highest_NQR_line_MHz": 5.72}, "Cl2": {"Vzz_1e21_V_per_m2": 4.52, "asymmetry": 0.37, "Vzz_axis": "at 37° to its shortest bond (to Li)", "isotope": "35Cl", "quadrupole_coupling_size_MHz": 8.92, "highest_NQR_line_MHz": 4.56}, "Cl3": {"Vzz_1e21_V_per_m2": 5.03, "asymmetry": 0.33, "Vzz_axis": "at 25° to its shortest bond (to Li)", "isotope": "35Cl", "quadrupole_coupling_size_MHz": 9.93, "highest_NQR_line_MHz": 5.05}}}, "structure": {"cell": {"a": 8.801, "b": 12.08, "c": 9.886, "beta": 110.43}, "sites": [["Cs", "4e", 0, 0.3487, 0.25], ["Li", "4e", 0, 0.6896, 0.25], ["Y", "4a", 0, 0, 0], ["Cl", "4e", 0, 0.0718, 0.25], ["Cl", "8f", 0.0987, 0.1994, 0.6004], ["Cl", "8f", 0.1997, 0.4253, 0.9312]], "relaxed_in": "r²SCAN+rVV10", "starting_structure": "a calculated one from the Alexandria database"}, "ground_state": {"method": "r²SCAN+rVV10", "program": "dft", "energy_above_hull_meV_per_atom": 59, "magnetic_order": "none"}, "notes_on_the_results": {"notes": ["By Löwdin's projections, Cl1's p orbital along the axis of Vzz holds 1.75 electrons, and the two across it 1.85 each on average; Cl2's p orbital along the axis of Vzz holds 1.81 electrons, and the two across it 1.87 each on average; Cl3's p orbital along the axis of Vzz holds 1.81 electrons, and the two across it 1.88 each on average. These counts move charge from anions to cations, so they compare only between sites with like neighbours, and to about 0.03 electron. In our tests an imbalance of under 0.2 electron followed the gradient poorly.", "Where the asymmetry is near 1, Vzz's sign and axis say little."]}, "run_times": {"this_property": ["r²SCAN+rVV10 single point with electric field gradients (16 atoms, 96 k-points): 21 s on 16 vCPUs (Intel Xeon).", "r²SCAN+rVV10 single point (16 atoms, 96 k-points): 17 s on 16 vCPUs (Intel Xeon).", "Together these used 10 vCPU-minutes."]}}